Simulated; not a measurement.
{"formula": "C24H30N8NiO12", "space_group": "P-1", "property": "band gap", "method": {"name": "HSE06, without phonons or spin–orbit coupling", "program": "dft", "known_error": "In our tests on 44 magnetic insulators of 3d metals, HSE06 missed the measured gap, mostly an edge of absorption, by 0.7 eV on average, and was usually too wide."}, "notes": ["The least direct gap is taken within one spin.", "HSE06 can hold up moments and open a false gap in a compound that is really a metal, as many with one d electron or a mixed valence are.", "Coordinates of k are in the reciprocal axes of the conventional cell.", "The remaining notes are on the crystal's structure and ground state.", "Without a U, r²SCAN+rVV10 can turn an insulating salt or complex with moments into a metal.", "r²SCAN+rVV10 can give a metal moments that are too large, or that the real one lacks, and can choose the wrong order."], "caution": "The crystal's structure or ground state is in some doubt; see the notes after the results.", "structure": {"cell": {"a": 7.558, "b": 9.585, "c": 10.074, "alpha": 99.33, "beta": 96.05, "gamma": 110.46}, "sites": [["Ni", "1a", 0, 0, 0], ["C", "2i", 0.0681, 0.3324, 0.0583], ["C", "2i", 0.1364, 0.7033, 0.917], ["C", "2i", 0.2083, 0.8307, 0.8405], ["C", "2i", 0.2818, 0.2456, 0.9304], ["C", "2i", 0.291, 0.1041, 0.845], ["C", "2i", 0.2868, 0.0713, 0.2564], ["C", "2i", 0.3135, 0.2725, 0.4612], ["C", "2i", 0.3504, 0.7433, 0.417], ["C", "2i", 0.3857, 0.1699, 0.3961], ["C", "2i", 0.4117, 0.3641, 0.5879], ["C", "2i", 0.4206, 0.6422, 0.3481], ["C", "2i", 0.4448, 0.8379, 0.5432], ["O", "2i", 0.086, 0.6585, 0.246], ["O", "2i", 0.1033, 0.8319, 0.42], ["O", "2i", 0.1536, 0.103, 0.1977], ["O", "2i", 0.2066, 0.4948, 0.5897], ["O", "2i", 0.3448, 0.97, 0.2091], ["O", "2i", 0.4237, 0.5501, 0.7696], ["N", "2i", 0.0847, 0.2107, 0.9571], ["N", "2i", 0.1679, 0.7451, 0.3571], ["N", "2i", 0.2314, 0.9808, 0.9209], ["N", "2i", 0.3415, 0.4772, 0.6537], ["H", "2i", -0.0026, 0.1996, 0.8683], ["H", "2i", 0.1198, 0.4401, 0.0235], ["H", "2i", 0.1073, 0.8084, 0.7465], ["H", "2i", 0.1622, 0.3442, 0.1529], ["H", "2i", 0.1428, 0.6012, 0.8552], ["H", "2i", 0.1839, 0.2814, 0.4138], ["H", "2i", 0.1885, 0.0677, 0.749], ["H", "2i", 0.2328, 0.7297, 0.0146], ["H", "2i", 0.3265, 0.3428, 0.8806], ["H", "2i", 0.329, 1.0043, 1.0079], ["H", "2i", 0.3457, 0.8351, 0.8119], ["H", "2i", 0.3769, 0.2778, 0.0291], ["H", "2i", 0.3454, 0.5694, 0.2503], ["H", "2i", 0.3863, 0.9151, 0.595], ["H", "2i", 0.434, 0.1234, 0.8206]], "relaxed_in": "r²SCAN+rVV10", "starting_structure": "a measured one from the Crystallography Open Database"}, "values": {"band_gap_eV": 0.89, "gap_type": "indirect, but nearly direct", "valence_top_at": "zone-boundary point k = (0.5, −0.5, 0)", "conduction_bottom_at": "zone-boundary point k = (0, 0.5, 0)", "least_direct_gap_eV": 0.92, "least_direct_gap_at": "zone-boundary point k = (0, 0.5, 0)"}, "ground_state": {"method": "r²SCAN+rVV10", "program": "dft", "energy_above_hull_meV_per_atom": 350, "band_gap_eV": 0.0, "magnetic_order": "ferromagnetic", "kind_of_order_is_decided_in_this_method": false}, "notes_on_the_results": {"notes": ["Both edges belong to the majority spin.", "The structure was relaxed as a metal's, since r²SCAN+rVV10 leaves it no gap.", "The remaining notes are on the crystal's structure and ground state.", "Its volume ends 8% smaller than in the measured structure from which it began. The calculation leaves out thermal and zero-point expansion.", "The magnetic order is undecided, since the lowest states are too close to rank with confidence.", "The ground state's Fermi level lies about 0.1 eV above a gap of about 0.9 eV, with 1 electron between them for every 75 atoms, and about 0.6 eV below a gap of about 1.1 eV, with 8 holes between them for every 75 atoms."]}, "run_times": {"this_property": ["HSE06 single point with band energies, 3 runs (75 atoms, 18 k-points, spin-polarised): from 2.0 min (bands at 7 k-points) to 3.0 min (bands at 10 k-points) on 32 vCPUs (Intel Xeon), summing to 7.7 min.", "PBEsol+U single point, 2 runs (75 atoms, 6 k-points, spin-polarised): 5 to 24 s each on 16 vCPUs.", "PBEsol+U search for the lowest filling of the orbitals (75 atoms, 6 k-points, spin-polarised, light settings): 31 s on 16 vCPUs (Intel Xeon).", "Together these used 4.4 vCPU-hours."]}}